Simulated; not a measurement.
{"formula": "CuCrO2", "space_group": "P6_3/mmc", "property": "effective masses", "method": {"name": "r²SCAN+U without spin–orbit coupling or phonons, as the bare bands' conductivity masses, averaged over each edge's carriers at 300 K", "program": "The DFT code and BoltzTraP2 26.3.1"}, "notes": ["A carrier's mass is the harmonic mean over directions.", "The distance to the next band is the least at one k-point, among the states within 0.1 eV of the edge.", "The masses are averaged over magnetic domains.", "The moments are held in their order, which a real crystal may have lost at 300 K. Another order, even of nearly the same energy, can halve or double a heavy mass.", "The magnetic cell is 4 times as large as the crystal's primitive cell. That folds the bands, so the next band can be the same one, brought from another wavevector.", "These masses can depend strongly on the U, and with the same U two codes differed by a quarter in one of our tests. Real carriers in such a crystal may hop as small polarons, which are left out.", "The remaining notes are on the crystal's structure and ground state.", "In our tests on oxides, the gap in r²SCAN with a U missed measured ones by 0.5 eV on average, and was about as often too wide as too narrow.", "r²SCAN+U can choose the wrong magnetic order, or give one to a crystal that really has none."], "caution": "Some of these results are doubtful; see the notes after them.", "structure": {"cell": {"a": 2.972, "c": 11.398}, "sites": [["Cu", "2c", "1/3", "2/3", 0.25], ["Cr", "2a", 0, 0, 0], ["O", "4f", "1/3", "2/3", 0.0888]], "relaxed_in": "r²SCAN+U (U = 1 eV on Cr)", "starting_structure": "a measured one from the Crystallography Open Database"}, "values": {"electron_mass_mₑ": 1.2, "electron_masses_by_direction_mₑ": {"in the ab plane": 1.2, "along c": 1.1}, "electron_density_of_states_mass_mₑ": 3.3, "effective_density_of_conduction_states_at_300_K_per_cm3": 1.5e+20, "distance_to_the_next_conduction_band_of_its_spin_eV": 0.0, "hole_mass_mₑ": 3.3, "hole_masses_by_direction_mₑ": {"in the ab plane": 2.5, "along c": 11}, "hole_density_of_states_mass_mₑ": 9.2, "effective_density_of_valence_states_at_300_K_per_cm3": 7e+20, "distance_to_the_next_valence_band_of_its_spin_eV": 0.0}, "ground_state": {"method": "r²SCAN+U", "program": "dft", "energy_above_hull_meV_per_atom": 0, "magnetic_order": "antiferromagnetic"}, "notes_on_the_results": {"notes": ["Two bands of one spin meet at the valence top.", "The remaining notes are on the crystal's structure and ground state.", "In its magnetic order, a distortion strains the crystal by up to 0.3% and shifts atoms by up to 0.02 Å, which is averaged out in the structure that is given."], "on_the_method": {"known_error": "We have no test on magnets or on bands as narrow as its holes', whose masses depend strongly on the functional and the U, and whose real carriers often hop as small polarons."}}, "run_times": {"this_property": ["r²SCAN+U single point with band energies, 9 runs (32 atoms, 192 k-points, spin-polarised): from 39 s (bands at 2 k-points) to 2.0 min (bands at 256 k-points) on 16 vCPUs, summing to 13 min.", "BoltzTraP2, band interpolation and Boltzmann transport (32 atoms, 22 bands, 758 irreducible k-points): 20 s on 4 vCPUs (AMD EPYC).", "Together these used 3.5 vCPU-hours."]}}